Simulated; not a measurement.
{"formula": "Li2CuPdF6", "space_group": "P1", "property": "effective masses", "method": {"name": "r²SCAN without spin–orbit coupling or phonons, as the bare bands' conductivity masses, averaged over each edge's carriers at 300 K", "program": "The DFT code and BoltzTraP2 26.3.1"}, "notes": ["A carrier's mass is the harmonic mean over directions.", "The distance to the next band is the least at one k-point, among the states within 0.1 eV of the edge.", "The moments are held in their order, which a real crystal may have lost at 300 K. Another order, even of nearly the same energy, can halve or double a heavy mass.", "Values are capped at 50 mₑ. A heavier mass is only rough, and the interpolation's noise can make it far too light.", "The remaining notes are on the crystal's structure and ground state.", "r²SCAN can choose the wrong magnetic order, or give one to a crystal that really has none."], "caution": "Some of these results are doubtful; see the notes after them.", "structure": {"cell": {"a": 5.082, "b": 5.159, "c": 5.418, "alpha": 115.2, "beta": 90.15, "gamma": 117.23}, "sites": [["Li", "1a", 0, 0, 0], ["Li", "1a", 0.4832, 0.0201, 0.5045], ["Cu", "1a", 0.7732, 0.5737, 0.3782], ["Pd", "1a", 0.2746, 0.5703, 0.88], ["F", "1a", 0.0127, 0.4162, 0.1569], ["F", "1a", 0.1857, 0.0668, 0.6869], ["F", "1a", 0.355, 0.0573, 0.1796], ["F", "1a", 0.5619, 0.7572, 0.6284], ["F", "1a", 0.7008, 0.7477, 0.1534], ["F", "1a", 0.8486, 0.4363, 0.6375]], "relaxed_in": "r²SCAN", "starting_structure": "a calculated one from the Alexandria database"}, "values": {"electron_mass_mₑ": 7.8, "electron_masses_by_direction_mₑ": {"along c": 3.2, "along a": 14, "normal to the ac plane": "over 50"}, "electron_density_of_states_mass_mₑ": 11, "effective_density_of_conduction_states_at_300_K_per_cm3": 8.8e+20, "distance_to_the_next_conduction_band_of_its_spin_eV": 0.38, "hole_mass_mₑ": 7.8, "hole_masses_by_direction_mₑ": {"at 13° from the normal to the ac plane": 4.3, "at 17° from c": 12, "at 11° from a": 15}, "hole_density_of_states_mass_mₑ": 7.3, "effective_density_of_valence_states_at_300_K_per_cm3": 5e+20, "distance_to_the_next_valence_band_of_its_spin_eV": 0.24}, "ground_state": {"method": "r²SCAN", "program": "dft", "energy_above_hull_meV_per_atom": 29, "magnetic_order": "antiferromagnetic"}, "notes_on_the_results": {"notes": ["Electrons: 3.21 mₑ along c, 13.9 along a and 1900 normal to the ac plane, with a harmonic mean of 7.81. Their density-of-states mass, with all bands and valleys, is 10.7 mₑ. At the edge's own wavevector, the next band of its spin lies 0.47 eV higher. Among the states within 0.1 eV of the edge, that vertical distance falls to about 0.38 eV.", "The gap of these bands, 1.29 eV, is well under HSE06's, 3.93, but HSE06 can overstate the gaps of such compounds, so either may be the nearer.", "The magnetic cell is twice as large as the crystal's primitive cell. That folds the bands, so the next band can be the same one, brought from another wavevector.", "The remaining notes are on the crystal's structure and ground state.", "The crystal's relaxation began in space group R3 with 10 atoms in the primitive cell, and didn't keep that symmetry.", "Without a U, the gap in r²SCAN of a compound with moments on an open d shell can be several times too narrow."], "on_the_method": {"known_error": "We have no test on magnets or on bands as narrow as its electrons' and holes', whose masses depend strongly on the functional, and whose real carriers often hop as small polarons."}}, "run_times": {"this_property": ["r²SCAN single point with band energies, 6 runs (20 atoms, 168 k-points, spin-polarised): from 28 s (bands at 122 k-points) to 1.9 min (bands at 320 k-points) on 16 vCPUs, summing to 7.6 min.", "BoltzTraP2, band interpolation and Boltzmann transport (20 atoms, 8 bands, 585 irreducible k-points): 8 s on 4 vCPUs (AMD EPYC).", "Together these used 2.0 vCPU-hours."]}}